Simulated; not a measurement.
{"formula": "ScSbTe3", "space_group": "Pnma", "property": "band gap", "method": {"name": "HSE06, without phonons or spin–orbit coupling, but for the values that name the coupling", "program": "dft", "known_error": "In our tests on 150 semiconductors to which it gave 1 to 4 eV, HSE06 missed the measured gap by 0.3 eV on average, and was up to about 1 eV too narrow in ionic ones."}, "notes": ["HSE06's band edges were sought on its k-mesh, at points where the ground state's bands lie at or near their edges, and where its own levels pointed to a narrower gap. So a place that symmetry doesn't fix is usually taken from those bands, and is only rough.", "The change that spin–orbit coupling makes to the gap is from HSE06 made self-consistent with it.", "HSE06's band edges weren't searched for again with the coupling, so its gap with that may really be narrower.", "In our tests on 16 gaps under 4 eV, HSE06 with the coupling was 0.2 eV narrower than measured on average, and it can be 1 eV narrower in an ionic crystal.", "Coordinates of k are in the reciprocal axes of the conventional cell."], "caution": "The crystal's structure or ground state is in some doubt; see the notes after the results.", "structure": {"cell": {"a": 10.54, "b": 4.187, "c": 14.708}, "sites": [["Sc", "4c", 0.1518, 0.25, 0.0357], ["Sb", "4c", 0.047, 0.25, 0.6447], ["Te", "4c", 0.1666, 0.25, 0.4688], ["Te", "4c", 0.2885, 0.25, 0.2102], ["Te", "4c", 0.4944, 0.25, 0.6212]], "relaxed_in": "r²SCAN+rVV10", "starting_structure": "a calculated one from the Alexandria database"}, "values": {"band_gap_eV": 1.15, "gap_type": "indirect, but nearly direct", "valence_top_at": "near k = (0.33, 0, 0)", "conduction_bottom_at": "Γ", "least_direct_gap_eV": 1.18, "least_direct_gap_at": "near k = (0.27, 0, 0)", "band_gap_with_spin_orbit_eV": 0.95, "least_direct_gap_with_spin_orbit_eV": 0.98}, "ground_state": {"method": "r²SCAN+rVV10", "program": "dft", "energy_above_hull_meV_per_atom": 21, "band_gap_eV": 0.86, "band_gap_with_spin_orbit_eV": 0.7, "magnetic_order": "none"}, "notes_on_the_results": {"notes": ["At their nearest, the two edges' k-points lie 0.20 Å⁻¹ apart.", "The remaining notes are on the crystal's structure and ground state.", "The ground state's band edges weren't searched for again with spin–orbit coupling, so its gap with that may be too wide."]}, "run_times": {"this_property": ["HSE06 single point with band energies (20 atoms, 24 k-points, bands at 5 k-points): 43 s on 32 vCPUs (Intel Xeon).", "HSE06 single point with band energies (20 atoms, 6 k-points, bands at 3 k-points): 23 s on 16 vCPUs (AMD EPYC 9R45).", "HSE06+SOC single point with band energies (20 atoms, 6 k-points, bands at 3 k-points): 1.7 min on 32 vCPUs (AMD EPYC).", "Together these used 83 vCPU-minutes."]}}